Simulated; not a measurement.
{"molecule": "Re(O)H", "what": "How hydridooxorhenium ionises, takes up an electron and breaks into ions, in the gas", "formula": "HORe", "about": "Each species is calculated as one molecule in vacuum, in its lowest form found. Molecules are chosen to fill series, and some have never been made.", "series": ["The ions of M(O)H, in the gas", "The ions of Re(O)X, in the gas", "The ions of ReOₙH, in the gas", "Ions by the loss of O from M(O)H, in the gas", "Ions by the loss of O from Re(O)X, in the gas", "Ions by the loss of O from ReOₙH, in the gas", "Ions by the loss of H from M(O)H, in the gas", "Ions by the loss of X from Re(O)X, in the gas", "Ions by the loss of H from ReOₙH, in the gas"], "method": {"program": "PySCF 2.15.1, with density fitting. Our own code converges most of its orbitals, by direct minimisation, moves the atoms, and does some of its sums in a faster order.", "structures": "Relaxed in ωB97X-D3(BJ) and def2-TZVP (def2-SVP on C and H past 12 atoms), with core potentials beyond Kr, and with diffuse s and p functions for an anion. Differences of its forces gave the harmonic vibrations. Hirshfeld's charges and spins rest on spherical, spin-restricted Hartree–Fock atoms in their ground configurations, with fractional fillings.", "search": "A neutral's shapes, conformers and spins were searched with the learned potential OrbMol-v2, and then with DFT. Each ion was relaxed in its likely spins, first in def2-SVP, from the neutral's structure, from forms that the potential proposed and, with up to 8 atoms, from stretched and bent ones. It's the lowest form that any start reached, even if its bonds changed. Other isomers weren't searched for, and may lie lower.", "energies": "Differences of single points on those structures, with all electrons and scalar relativity (X2C), in x2c-TZVPPall with diffuse s, p and d functions (on H, x2c-TZVPall with a diffuse s). Each electronic state is the lowest found in ωB97X-D3(BJ), and the other methods start from it. Open shells are unrestricted, and so is a singlet where that was found to lower it. The main method is ωB97M-V, whose VV10 term is added after convergence, and B2GP-PLYP is a double hybrid. Each species has the spin that is lowest in ωB97M-V, unless all three other functionals put another lower. PBE0, and r²SCAN more so, tend to spread a hole or an extra electron too widely, which makes such ions too stable. An anion counts only if it holds its electron, in ωB97M-V and at its own structure, since the energy of one that doesn't depends on the basis.", "CCSD(T)": "On BHandHLYP's determinant of the same state, in x2c-QZVPPall with diffuse s to f functions (on H, x2c-TZVPPall with diffuse s and p). The empty orbitals are cut to the natural ones with fillings over about 10⁻⁴, and MP2 adds the rest. The valence is correlated, with the outer core of groups 1 to 12 and the filled d shell of groups 13 and 14. It isn't extrapolated to a complete basis.", "shared_terms": "Every method's value includes the same spin–orbit shift, from two-component X2C with Boettger's screening, in a split-valence basis, with 30% exact and 70% non-collinear Slater exchange, whose spin part is scaled where a transition metal's spin would otherwise change. In tests that scaling itself lowered a state by up to 0.14 eV (2% of an ionisation energy), and which states had it isn't recorded. The shift can also miss much of a degenerate level's lowering, which matters most in small radicals of heavy metals. Adiabatic values and thresholds are for 0 K, with the same unscaled zero-point energies. Vertical ones have none. An affinity is positive where the anion lies below the neutral."}, "checks_against_measurements": ["On 24 measured vertical ionisation energies of transition metals' compounds (d⁰ and d¹⁰ halides and oxides, metallocenes and two carbonyls), ωB97M-V is off by a mean of 0.22 eV (2.3%), which passes the limit of 5% that was set beforehand, as do its trends. It had no case like this one, so this counts as unchecked.", "On 23 measured adiabatic ionisation energies of transition metals' compounds (small oxides, carbonyls, Cp compounds and three monofluorides), ωB97M-V is off by a mean of 0.22 eV (2.9%), which passes the limit of 5% that was set beforehand, as do its trends. It had no case like this one, so this counts as unchecked.", "On 36 measured adiabatic electron affinities of transition metals' compounds (mostly oxides and carbonyls, with only two halides), ωB97M-V is off by a mean of 0.20 eV (9.8%), which passes the limit of 12% that was set beforehand, as do its trends. It had no case like this one, so this counts as unchecked.", "On 14 measured vertical detachment energies (two thirds of them of metal halides' closed-shell anions), ωB97M-V is off by a mean of 0.13 eV (2.7%), but that is too few to judge. It gave no value for 1 more. Its mean signed error is -2.0%, and its largest is 0.22 eV. Its differences between related molecules are 17% off, and 5 of the 5 that are clearly not zero have the right sign. The other methods' mean errors are PBE0-D3(BJ) 11.1% on 14, r²SCAN-D4 15.0% on 14, B2GP-PLYP-D3(BJ) 5.4% on 14, CCSD(T) 1.2% on 14.", "On 16 measured thresholds of dissociative ionisation (of halomethanes, three hydrides and three carbonyls), ωB97M-V is off by a mean of 0.25 eV (2.1%), which passes the limit of 3% that was set beforehand, as do its trends. It had no case like this one, so this counts as unchecked.", "Vertical affinities and the other thresholds have no check of their own."], "check_of_the_search": "120 of these molecules, of up to 25 atoms, were drawn at random and calculated again from other starts, with twice the search. Of 63 main-group ones, 59 kept their ionisation energies and adiabatic affinity within 0.05 eV (about 0.5% of an ionisation energy), and in 1 a value changed by over 0.2 eV or only one search found the ion. Of 57 with a transition metal, 54 kept their ionisation energies and adiabatic affinity within 0.05 eV (about 0.5% of an ionisation energy), and in none a value changed by over 0.2 eV or only one search found the ion.", "check_in_a_second_code": "Psi4 1.11 repeated ωB97M-V's single points for 56 small molecules drawn at random, from its own first guess and with no search for the electronic state. Of 99 adiabatic ionisation energies and affinities, 88 agree within 0.02 eV (about 0.2% of an ionisation energy, or 1% of an affinity), and 9 differ by over 0.1 eV. In 8 of those Psi4's total energies are the higher, as they would be if it stopped in a higher state. The median difference is 0.3 meV. ", "doubts": ["Some of these results are doubtful; see the notes after them."], "ionisation": {"vertical_ionisation_energy": {"eV": {"ωB97M-V": 8.89, "PBE0-D3(BJ)": 8.72, "r²SCAN-D4": 8.73, "B2GP-PLYP-D3(BJ)": 9.03, "CCSD(T)": 8.78}, "agreement": "They agree on its sign, and span 0.31 eV (3% of ωB97M-V's).", "of_which_eV": {"spin–orbit": 0.28}}, "adiabatic_ionisation_energy": {"eV": {"ωB97M-V": 8.59, "PBE0-D3(BJ)": 8.59, "r²SCAN-D4": 8.63, "B2GP-PLYP-D3(BJ)": 8.42, "CCSD(T)": 8.49}, "agreement": "They agree on its sign, and span 0.21 eV (2% of ωB97M-V's).", "of_which_eV": {"zero-point": 0.02, "spin–orbit": 0.11}}, "the_ion's_relaxation_from_the_neutral's_structure_in_ωB97M-V_eV": -0.15, "the_orbital_that_is_emptied_in_ωB97M-V": {"percent_on": {"Re 5d": 60, "Re 6s": 36}, "rms_radius_Å": 1.4, "without_that_electron_it_is_a": "quartet"}}, "attachment": {"vertical_electron_affinity": {"eV": {"ωB97M-V": 1.21, "PBE0-D3(BJ)": 1.19, "r²SCAN-D4": 1.21, "B2GP-PLYP-D3(BJ)": 1.05, "CCSD(T)": 1.13}, "agreement": "They agree on its sign, and span 0.16 eV (13% of ωB97M-V's).", "of_which_eV": {"spin–orbit": -0.12}}, "adiabatic_electron_affinity": {"eV": {"ωB97M-V": 1.35, "PBE0-D3(BJ)": 1.29, "r²SCAN-D4": 1.29, "B2GP-PLYP-D3(BJ)": 1.18, "CCSD(T)": 1.3}, "agreement": "They agree on its sign, and span 0.17 eV (13% of ωB97M-V's).", "of_which_eV": {"zero-point": 0.03, "spin–orbit": -0.14}}, "anion's_vertical_detachment_energy": {"eV": {"ωB97M-V": 1.74, "PBE0-D3(BJ)": 1.5, "r²SCAN-D4": 1.51, "B2GP-PLYP-D3(BJ)": 1.6, "CCSD(T)": 1.66}, "agreement": "They agree on its sign, and span 0.24 eV (14% of ωB97M-V's).", "of_which_eV": {"spin–orbit": 0.15}}, "the_ion's_relaxation_from_the_neutral's_structure_in_ωB97M-V_eV": -0.13, "the_extra_electron's_orbital_in_the_relaxed_anion_in_ωB97M-V": {"percent_on": {"Re 6s": 52, "Re 5d": 35, "O 2p": 4, "beyond the free atoms' filled and partly filled shells": 7}, "rms_radius_Å": 1.9, "without_that_electron_it_is_a": "quintet"}}, "breaking": {"a_threshold_is": "The least energy that an electron has to bring, for two parts at rest in their lowest forms. An ion can appear later than that, since no barrier or rate of breaking is calculated, and attachment happens only at the molecule's resonances, which aren't calculated either. A negative threshold means that the step gives out energy. To break a bond into neutrals or an ion pair, an electron usually has to excite the molecule first, which can take several eV more than the energy given. Only the breaks that are listed were calculated, and another, such as one within a ligand or the loss of H2 or HX, may need less.", "breaks": [{"parts": [{"species": "ReH", "name": "rhenium monohydride", "spins": {"ReH": "quintet", "ReH⁺": "sextet", "ReH⁻": "sextet"}, "in_ωB97M-V_eV": {"adiabatic ionisation energy": 7.61, "adiabatic electron affinity": 0.74}}, {"species": "O", "name": "oxygen atom", "spins": {"O": "triplet", "O⁺": "quartet", "O⁻": "doublet"}, "in_ωB97M-V_eV": {"adiabatic ionisation energy": 13.79, "adiabatic electron affinity": 1.47}}], "thresholds": [{"bond dissociation energy at 0 K": "Re(O)H → ReH + O", "eV": {"ωB97M-V": 6.2, "PBE0-D3(BJ)": 6.32, "r²SCAN-D4": 6.85, "B2GP-PLYP-D3(BJ)": 6.57, "CCSD(T)": 6.34}, "agreement": "They agree on its sign, and span 0.65 eV (10% of ωB97M-V's).", "of_which_eV": {"zero-point": -0.1, "spin–orbit": 0.37}}, {"dissociative ionisation": "e⁻ + Re(O)H → ReH⁺ + O + 2 e⁻", "eV": {"ωB97M-V": 13.8, "PBE0-D3(BJ)": 13.59, "r²SCAN-D4": 14.05, "B2GP-PLYP-D3(BJ)": 14.03, "CCSD(T)": 13.72}, "agreement": "They agree on its sign, and span 0.46 eV (3% of ωB97M-V's).", "of_which_eV": {"zero-point": -0.1, "spin–orbit": 0.43}, "dissociation_energy_of_Re(O)H⁺_into_these_in_ωB97M-V_eV": 5.21}, {"dissociative ionisation": "e⁻ + Re(O)H → ReH + O⁺ + 2 e⁻", "eV": {"ωB97M-V": 19.98, "PBE0-D3(BJ)": 20.15, "r²SCAN-D4": 20.54, "B2GP-PLYP-D3(BJ)": 20.22, "CCSD(T)": 19.84}, "agreement": "They agree on its sign, and span 0.70 eV (4% of ωB97M-V's).", "of_which_eV": {"zero-point": -0.1, "spin–orbit": 0.37}, "dissociation_energy_of_Re(O)H⁺_into_these_in_ωB97M-V_eV": 11.39}, {"dissociative attachment": "e⁻ + Re(O)H → ReH⁻ + O", "eV": {"ωB97M-V": 5.45, "PBE0-D3(BJ)": 5.52, "r²SCAN-D4": 6.0, "B2GP-PLYP-D3(BJ)": 5.89, "CCSD(T)": 5.5}, "agreement": "They agree on its sign, and span 0.55 eV (10% of ωB97M-V's).", "of_which_eV": {"zero-point": -0.14, "spin–orbit": 0.38}, "dissociation_energy_of_Re(O)H⁻_into_these_in_ωB97M-V_eV": 6.8}, {"dissociative attachment": "e⁻ + Re(O)H → ReH + O⁻", "eV": {"ωB97M-V": 4.73, "PBE0-D3(BJ)": 4.95, "r²SCAN-D4": 5.36, "B2GP-PLYP-D3(BJ)": 5.2, "CCSD(T)": 4.95}, "agreement": "They agree on its sign, and span 0.63 eV (13% of ωB97M-V's).", "of_which_eV": {"zero-point": -0.1, "spin–orbit": 0.37}, "dissociation_energy_of_Re(O)H⁻_into_these_in_ωB97M-V_eV": 6.07}, {"ion pair": "e⁻ + Re(O)H → ReH⁺ + O⁻ + e⁻", "eV": {"ωB97M-V": 12.34, "PBE0-D3(BJ)": 12.22, "r²SCAN-D4": 12.56, "B2GP-PLYP-D3(BJ)": 12.66, "CCSD(T)": 12.32}, "agreement": "They agree on its sign, and span 0.44 eV (4% of ωB97M-V's).", "of_which_eV": {"zero-point": -0.1, "spin–orbit": 0.43}}]}, {"parts": [{"species": "ReO", "name": "rhenium monoxide", "spins": {"ReO": "quartet", "ReO⁺": "quintet", "ReO⁻": "quintet"}, "in_ωB97M-V_eV": {"adiabatic ionisation energy": 8.53, "adiabatic electron affinity": 1.71}}, {"species": "H", "name": "hydrogen atom", "spins": {"H": "doublet", "H⁺": "singlet", "H⁻": "singlet"}, "in_ωB97M-V_eV": {"adiabatic ionisation energy": 13.45, "adiabatic electron affinity": 0.76}}], "thresholds": [{"bond dissociation energy at 0 K": "Re(O)H → ReO + H", "eV": {"ωB97M-V": 3.09, "PBE0-D3(BJ)": 3.1, "r²SCAN-D4": 3.24, "B2GP-PLYP-D3(BJ)": 3.1, "CCSD(T)": 3.05}, "agreement": "They agree on its sign, and span 0.19 eV (6% of ωB97M-V's).", "of_which_eV": {"zero-point": -0.17}}, {"dissociative ionisation": "e⁻ + Re(O)H → ReO⁺ + H + 2 e⁻", "eV": {"ωB97M-V": 11.87, "PBE0-D3(BJ)": 11.59, "r²SCAN-D4": 11.71, "B2GP-PLYP-D3(BJ)": 12.02, "CCSD(T)": 11.69}, "agreement": "They agree on its sign, and span 0.43 eV (4% of ωB97M-V's).", "of_which_eV": {"zero-point": -0.17, "spin–orbit": 0.26}, "dissociation_energy_of_Re(O)H⁺_into_these_in_ωB97M-V_eV": 3.28}, {"dissociative ionisation": "e⁻ + Re(O)H → ReO + H⁺ + 2 e⁻", "eV": {"ωB97M-V": 16.55, "PBE0-D3(BJ)": 16.73, "r²SCAN-D4": 16.85, "B2GP-PLYP-D3(BJ)": 16.68, "CCSD(T)": 16.65}, "agreement": "They agree on its sign, and span 0.30 eV (2% of ωB97M-V's).", "of_which_eV": {"zero-point": -0.17}, "dissociation_energy_of_Re(O)H⁺_into_these_in_ωB97M-V_eV": 8.07}, {"dissociative attachment": "e⁻ + Re(O)H → ReO⁻ + H", "eV": {"ωB97M-V": 1.65, "PBE0-D3(BJ)": 1.68, "r²SCAN-D4": 1.88, "B2GP-PLYP-D3(BJ)": 1.78, "CCSD(T)": 1.66}, "agreement": "They agree on its sign, and span 0.23 eV (14% of ωB97M-V's).", "of_which_eV": {"zero-point": -0.18, "spin–orbit": 0.26}, "dissociation_energy_of_Re(O)H⁻_into_these_in_ωB97M-V_eV": 2.99}, {"dissociative attachment": "e⁻ + Re(O)H → ReO + H⁻", "eV": {"ωB97M-V": 2.33, "PBE0-D3(BJ)": 2.51, "r²SCAN-D4": 2.56, "B2GP-PLYP-D3(BJ)": 2.59, "CCSD(T)": 2.33}, "agreement": "They agree on its sign, and span 0.26 eV (11% of ωB97M-V's).", "of_which_eV": {"zero-point": -0.17}, "dissociation_energy_of_Re(O)H⁻_into_these_in_ωB97M-V_eV": 3.82}, {"ion pair": "e⁻ + Re(O)H → ReO⁺ + H⁻ + e⁻", "eV": {"ωB97M-V": 11.11, "PBE0-D3(BJ)": 11.0, "r²SCAN-D4": 11.03, "B2GP-PLYP-D3(BJ)": 11.51, "CCSD(T)": 10.97}, "agreement": "They agree on its sign, and span 0.54 eV (5% of ωB97M-V's).", "of_which_eV": {"zero-point": -0.17, "spin–orbit": 0.26}}]}], "notes": ["In ωB97M-V the lowest dissociative ionisation here is e⁻ + Re(O)H → ReO⁺ + H + 2 e⁻, at 11.87 eV. It's the lowest in the other methods too.", "In ωB97M-V the lowest dissociative attachment here is e⁻ + Re(O)H → ReO⁻ + H, at 1.65 eV. It's the lowest in the other methods too."]}, "structures": [{"species": "Re(O)H", "spin": "triplet", "⟨S²⟩_in_ωB97M-V": 2.01, "spins_relaxed": ["singlet", "triplet", "quintet"], "electronic_energies_of_other_low_spins_over_this_one_eV": {"quintet": {"ωB97M-V": 0.09, "PBE0-D3(BJ)": -0.09, "r²SCAN-D4": -0.08, "B2GP-PLYP-D3(BJ)": 0.13}, "singlet": {"ωB97M-V": 0.23, "PBE0-D3(BJ)": 0.19, "r²SCAN-D4": 0.11, "B2GP-PLYP-D3(BJ)": 0.27, "note": "This is a mixture of spins (⟨S²⟩ is 1.07 in ωB97M-V), so the pure singlet's gap may differ much. It's probably about twice as large."}}, "starts_relaxed": {"by the learned potential": 30, "by DFT": 15}, "in_ωB97X-D3(BJ)": {"parts": [{"part": "Re", "count": 1, "Hirshfeld_charge_e": 0.33, "Hirshfeld_spin": 1.91}, {"part": "O", "count": 1, "distances_Å": {"Re–O": 1.654}, "Hirshfeld_charge_e": -0.25, "Hirshfeld_spin": 0.06}, {"part": "H", "count": 1, "distances_Å": {"Re–H": 1.677}, "Hirshfeld_charge_e": -0.08, "Hirshfeld_spin": 0.03}], "angles_degrees": {"H–Re–O": [116]}, "zero_point_energy_eV": 0.235, "harmonic_wavenumbers_cm⁻¹": "622 1098 2066", "atoms_Å": "Re 0.000 0.000 0.000; O -0.220 -1.629 0.182; H 1.334 0.659 0.772"}}, {"species": "Re(O)H⁺", "spin": "doublet", "⟨S²⟩_in_ωB97M-V": 0.75, "spins_relaxed": ["doublet", "quartet"], "electronic_energies_of_other_low_spins_over_this_one_eV": {"quartet": {"ωB97M-V": 0.13, "PBE0-D3(BJ)": -0.03, "r²SCAN-D4": -0.06, "B2GP-PLYP-D3(BJ)": 0.42}}, "starts_relaxed": {"by the learned potential": 40, "by DFT": 16}, "in_ωB97X-D3(BJ)": {"parts": [{"part": "Re", "count": 1, "Hirshfeld_charge_e": 1.02, "Hirshfeld_spin": 1.03}, {"part": "O", "count": 1, "distances_Å": {"Re–O": 1.604}, "Hirshfeld_charge_e": -0.04, "Hirshfeld_spin": -0.03}, {"part": "H", "count": 1, "distances_Å": {"Re–H": 1.628}, "Hirshfeld_charge_e": 0.02, "Hirshfeld_spin": 0.0}], "angles_degrees": {"H–Re–O": [97]}, "zero_point_energy_eV": 0.257, "harmonic_wavenumbers_cm⁻¹": "699 1223 2224", "atoms_Å": "Re 0.000 0.000 0.000; O -0.049 -1.550 0.409; H 1.285 0.412 0.912"}}, {"species": "Re(O)H⁻", "spin": "quartet", "⟨S²⟩_in_ωB97M-V": 3.78, "spins_relaxed": ["doublet", "quartet", "sextet"], "electronic_energies_of_other_low_spins_over_this_one_eV": {"doublet": {"ωB97M-V": 0.16, "PBE0-D3(BJ)": 0.11, "r²SCAN-D4": 0.03, "B2GP-PLYP-D3(BJ)": 0.06, "note": "This is a mixture of spins (⟨S²⟩ is 0.98 in ωB97M-V), so the pure doublet's gap may differ much."}}, "starts_relaxed": {"by the learned potential": 60, "by DFT": 24}, "in_ωB97X-D3(BJ)": {"parts": [{"part": "Re", "count": 1, "Hirshfeld_charge_e": -0.35, "Hirshfeld_spin": 2.81}, {"part": "O", "count": 1, "distances_Å": {"Re–O": 1.73}, "Hirshfeld_charge_e": -0.47, "Hirshfeld_spin": 0.15}, {"part": "H", "count": 1, "distances_Å": {"Re–H": 1.712}, "Hirshfeld_charge_e": -0.18, "Hirshfeld_spin": 0.04}], "angles_degrees": {"H–Re–O": [123]}, "zero_point_energy_eV": 0.205, "harmonic_wavenumbers_cm⁻¹": "504 936 1870", "atoms_Å": "Re 0.000 0.000 0.000; O -0.196 -1.710 0.173; H 1.320 0.854 0.677"}}], "notes_on_the_results": {"doubts": ["CCSD(T) is unsure, since its triples move it by 0.84 eV for e⁻ + Re(O)H → ReH⁺ + O + 2 e⁻ (and over 0.6 eV for 4 more thresholds).", "The spin–orbit shift, which is only rough for a transition metal's ions, is 0.43 eV for e⁻ + Re(O)H → ReH⁺ + O + 2 e⁻ (and over 0.3 eV for 5 more thresholds).", "The methods disagree on the spin of Re(O)H: the quintet is lower in PBE0-D3(BJ) and r²SCAN-D4, by up to 0.09 eV. The relaxed Re(O)H is taken as the triplet in every method.", "The methods disagree on the spin of Re(O)H⁺: the quartet is lower in PBE0-D3(BJ) and r²SCAN-D4, by up to 0.06 eV. The relaxed Re(O)H⁺ is taken as the doublet in every method.", "The methods disagree on the spin of ReO: the doublet is lower in r²SCAN-D4, by up to 0.04 eV. The relaxed ReO is taken as the quartet in every method.", "The methods disagree on the spin of ReO: the sextet is lower in PBE0-D3(BJ) and r²SCAN-D4, by up to 0.15 eV. The relaxed ReO is taken as the quartet in every method.", "The run of ReO with spin–orbit coupling didn't converge in its own spin, so its values lack that shift.", "The methods disagree on the spin of ReO⁺: the triplet is lower in B2GP-PLYP-D3(BJ), by up to 0.37 eV. The relaxed ReO⁺ is taken as the quintet in every method.", "The methods disagree on the spin of ReO⁺: the singlet is lower in B2GP-PLYP-D3(BJ), by up to 0.14 eV. The relaxed ReO⁺ is taken as the quintet in every method."]}, "run_times": ["search over shapes, conformers and spins, with the learned potential OrbMol-v2, 3 runs (2 to 3 atoms): 10 to 14 s each on 4 vCPUs (AMD EPYC, Intel Xeon).", "ωB97X-D3(BJ) relaxations of a neutral species, with its vibrations, and its single points in four functionals and with spin–orbit coupling, and its ions at that structure, its Hartree–Fock orbitals and its dipole in small fields, in PySCF, 5 runs (1 to 3 atoms): 6 to 642 s each on 4 vCPUs (AMD EPYC).", "CCSD(T) in a quadruple-zeta basis, in PySCF, 6 runs (2 to 3 atoms): 59 to 218 s each on 8 vCPUs (AMD EPYC).", "search over the ions' shapes, conformers and spins, with the learned potential OrbMol-v2 (3 atoms): 38 s on 4 vCPUs (AMD EPYC).", "ωB97X-D3(BJ) relaxations of a cation, with its vibrations, and its single points in four functionals and with spin–orbit coupling, in PySCF, 5 runs (1 to 3 atoms): 4 to 328 s each on 4 vCPUs (AMD EPYC).", "ωB97X-D3(BJ) relaxations of an anion, with its vibrations, and its single points in four functionals and with spin–orbit coupling, in PySCF, 5 runs (1 to 3 atoms): 4 to 445 s each on 4 vCPUs (AMD EPYC).", "CCSD(T) in a quadruple-zeta basis, in PySCF, 9 runs (1 to 2 atoms): 4 to 85 s each on 4 vCPUs (AMD EPYC)."]}